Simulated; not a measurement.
{"step": "Si–H → bare Si + H in a nearby bond", "site": "a dangling bond on Si, backed by two C and one N", "place": "0.6 Å into the 4H-SiC from interface 1, 4H-SiC(11-20) under nitrided SiO₂", "stack": "nitrided SiO₂ on 4H-SiC(11-20)", "series": ["H that leaves one passivated site, to end in a nearby bond (at H162, a dangling bond on Si, backed by two C and one N) in a stack of nitrided SiO₂ on 4H-SiC(11-20), by the charge", "the step X–H → bare X + H in a nearby bond (X is the site's own atom), at the dangling bonds in a stack of nitrided SiO₂ on 4H-SiC(11-20)"], "model": "The clean cell has 251 atoms and is 10.7 × 10.1 Å in the plane. It repeats 15 Å of 4H-SiC and 12 Å of amorphous SiO₂, with no vacuum. In the plane the 4H-SiC has r²SCAN's lattice constant (a = 3.078 Å). The film is one small, fully bonded network of about 2.3 g/cm³, which stands in for the glass. Each face has seven Si–O and one C–Si bonds to the film, with six threefold N atoms in place of C. The cell is one of 48 networks that were annealed by switching bonds under a model of springs, with four H atoms on chosen sorts of site. The learned potential PET-MAD relaxed the lowest, and r²SCAN chose among eight for a low energy, a clean gap, a small field in the channel and a usual density. The cell was aged until 47 anneals and pushes with PET-MAD proposed nothing that r²SCAN put 0.01 eV lower. r²SCAN then relaxed its atoms and its period. A real interface has many local structures, and this is only one.", "method": "Plane-wave PAW DFT in our DFT code, with waves that fade out about a cutoff of 510 eV and end at 561, the one k-point (¼, ¼, ¼) and 0.01 eV of Gaussian smearing. A model of springs sketched routes for this step, with its possible partners and the sides from which they meet. PET-MAD and another learned potential followed those, and proposed 5 routes. The meta-GGA r²SCAN took a single point at each one's top, and relaxed the ends of the lowest 1, with all atoms free in a fixed lattice. It ran a climbing-image nudged elastic band of five inner images on 1 of them. The screened hybrid HSE06 then relaxed that route's ends and band again. The values in the double range-separated hybrid HISS are single points on HSE06's structures. The values in the GGA RPBE are single points on r²SCAN's structures. The periodic images of each stage's fitted dipole are removed by this study's own model of layered dielectrics. Every functional's start, top and end were solved with a search for lower electronic states. This is one step at one site of one model, and another mechanism can be lower. The energies have no vibrations, tunnelling or temperature.", "known_errors": "Against 10 measured activation energies of H₂'s reaction with dangling bonds and of the H's loss, with zero-point terms, HSE06 was 0.35 eV off on average (16% of their size). That missed our marks, but beat predicting no change between like cases. The others' mean misses were: HISS 0.36 eV (17%), r²SCAN 0.39 eV (18%). At the Si and Ge of a channel, its barriers counted from H₂ in the gas were on average 0.33 eV too low (21%), and its energies to free an H atom 0.48 eV too high (18%). Some of the measured barriers count from H₂ dissolved in the oxide, which could move that first error by 0.1 eV (6%) either way. Those are all in Si, SiGe, SiC or SiO₂, and no other material's, passivant's or step's energy was checked. In 162 cases drawn at random, a wider search from another seed found a top over 0.1 eV lower in r²SCAN for 11, by up to 1.05 eV (65% of its barrier). In 124 cases, VASP's r²SCAN barrier on the same structures differed by 0.01 eV on average (0.9%).", "notes": ["In HSE06 and r²SCAN H252 ends on C144 alone, and not midway in a bond."], "conventions": "The reaction energy is the end's less the start's. Each is this route's own local minimum, with the reactants or the products side by side, and their lowest form can lie well under it. Atoms keep their numbers in the clean stack, but for added ones and the site's own H, which follow those, and z runs across the layers. Each near atom is given in one periodic image, so a bond may cross the cell's edge. An IAO charge is an atom's charge in our DFT code's intrinsic atomic orbitals.", "bonds_in_HSE06": {"broken": ["C144–Si157", "Si157–H252"], "formed": ["C144–H252"]}, "barrier_eV": {"HSE06": 3.25, "HISS": 3.5, "r²SCAN": 3.16, "RPBE": 3.04}, "reverse_barrier_eV": {"HSE06": 0.6, "HISS": 0.69, "r²SCAN": 0.52, "RPBE": 0.51}, "reaction_energy_eV": {"HSE06": 2.66, "HISS": 2.81, "r²SCAN": 2.64, "RPBE": 2.53}, "agreement_of_the_functionals": {"spread_of_the_barrier": "0.46 eV, or 14% of HSE06's barrier", "all_give_the_reaction_energy_one_sign": true}, "paths": {"HSE06": {"distance_along_it_angstrom": [0.0, 0.43, 0.86, 1.32, 1.74, 2.27, 2.79], "uncorrected_energy_eV": [0.0, 0.14, 0.73, 2.32, 3.25, 2.75, 2.66], "lengths_angstrom": {"Si137–H252": [3.59, 3.27, 2.91, 2.62, 2.42, 2.26, 2.31], "C144–Si157": [1.89, 1.88, 1.92, 2.18, 2.41, 2.75, 2.99], "C144–H252": [2.79, 2.57, 2.24, 1.85, 1.48, 1.13, 1.09], "Si157–H252": [1.48, 1.47, 1.45, 1.44, 1.53, 1.81, 1.93]}}, "r²SCAN": {"distance_along_it_angstrom": [0.0, 0.4, 0.86, 1.33, 1.75, 2.25, 2.72], "uncorrected_energy_eV": [0.0, 0.12, 0.76, 2.38, 3.16, 2.72, 2.64], "lengths_angstrom": {"Si137–H252": [3.59, 3.31, 2.91, 2.63, 2.43, 2.28, 2.31], "C144–Si157": [1.9, 1.89, 1.94, 2.24, 2.46, 2.75, 2.97], "C144–H252": [2.8, 2.6, 2.24, 1.87, 1.5, 1.14, 1.1], "Si157–H252": [1.48, 1.47, 1.45, 1.44, 1.53, 1.79, 1.9]}}}, "hydrogen's_vibrations_in_r²SCAN": {"moving_atoms_with_all_others_held": ["H252"], "harmonic_modes_per_cm": {"start": [770, 797, 2202], "top": ["1034i", 900, 1963], "end": [587, 804, 2859]}, "zero_point_energy_to_add_eV": {"barrier": {"H": -0.056, "D": -0.04}, "reverse_barrier": {"H": -0.086, "D": -0.061}, "reaction_energy": {"H": 0.03, "D": 0.021}}}, "rates": {"about": "Estimates as (kT/h) exp(−barrier/kT), with any zero-point term above, and with no entropy or tunnelling. They are for atoms that already lie as at that end, so the supply of a reactant isn't in them. A barrier under 0.15 eV has none, nor has a path with no top between its ends, or an end that is held or that lies over a dip. The isotope ratio is from the harmonic partition functions of the modes above. An error of 0.1 eV is a factor of 18 at 125 °C, and of 6 at 400 °C.", "forward at 125 °C": {"log10_per_second": {"HSE06": -27.5, "HISS": -30.7, "r²SCAN": -26.4, "RPBE": -24.9}, "spread_in_decades": 5.8, "rate_over_that_with_D_for_every_moving_H": 1.8}, "forward at 400 °C": {"log10_per_second": {"HSE06": -10.8, "HISS": -12.6, "r²SCAN": -10.1, "RPBE": -9.2}, "spread_in_decades": 3.4, "rate_over_that_with_D_for_every_moving_H": 1.6}, "reverse at 125 °C": {"log10_per_second": {"HSE06": 6.4, "HISS": 5.3, "r²SCAN": 7.4, "RPBE": 7.6}, "spread_in_decades": 2.3, "rate_over_that_with_D_for_every_moving_H": 2.4}, "reverse at 400 °C": {"log10_per_second": {"HSE06": 9.3, "HISS": 8.6, "r²SCAN": 9.9, "RPBE": 10.0}, "spread_in_decades": 1.4, "rate_over_that_with_D_for_every_moving_H": 1.9}}, "electrons_in_HSE06": {"gap of 4H-SiC, eV": 3.13, "start": {"iao_charges": {"H252": -0.12, "Si157": 1.03, "Si137": 1.17, "C144": -1.07}}, "top": {"iao_charges": {"H252": 0.09, "Si157": 0.68, "Si137": 1.18, "C144": -0.98}, "localised orbitals over the valence edge of 4H-SiC": [{"eV": 0.66, "spin": "both", "filling": 1.0, "largest_shares": {"Si157": 0.3, "C144": 0.19, "H252": 0.13, "N148": 0.07}}, {"eV": 3.66, "spin": "both", "filling": 0.0, "largest_shares": {"Si157": 0.11, "C144": 0.05, "H252": 0.04, "Si125": 0.02}}]}, "end": {"iao_charges": {"H252": 0.14, "Si157": 0.59, "Si137": 1.19, "C144": -0.96}, "localised orbitals over the valence edge of 4H-SiC": [{"eV": 0.23, "spin": "both", "filling": 1.0, "largest_shares": {"Si157": 0.5, "C158": 0.14, "N148": 0.08}}, {"eV": 3.43, "spin": "both", "filling": 0.0, "largest_shares": {"Si157": 0.35, "H252": 0.1}}]}}, "ends_in_HSE06": {"start": [{"atom": "H252", "bonds_angstrom": {"Si157": 1.478}}, {"atom": "Si157", "bonds_angstrom": {"H252": 1.478, "N148": 1.767, "C144": 1.893, "C158": 1.903}, "bond_angles_degrees": [102.6, 107.9, 109.2, 110.2, 111.2, 115.5]}, {"atom": "Si137", "bonds_angstrom": {"N156": 1.753, "C144": 1.883, "C124": 1.885, "C138": 1.891}, "bond_angles_degrees": [102.0, 109.5, 110.3, 110.4, 110.5, 113.9]}, {"atom": "C144", "bonds_angstrom": {"Si137": 1.883, "Si157": 1.893, "Si143": 1.906, "Si125": 1.916}, "bond_angles_degrees": [107.2, 107.2, 107.7, 109.6, 111.6, 113.2]}], "end": [{"atom": "H252", "bonds_angstrom": {"C144": 1.09}}, {"atom": "Si157", "bonds_angstrom": {"N148": 1.777, "C158": 2.001}, "bond_angles_degrees": [110.6]}, {"atom": "Si137", "bonds_angstrom": {"N156": 1.747, "C144": 1.861, "C124": 1.864, "C138": 1.891}, "bond_angles_degrees": [103.7, 106.3, 109.6, 110.2, 113.4, 113.5]}, {"atom": "C144", "bonds_angstrom": {"H252": 1.09, "Si137": 1.861, "Si143": 1.878, "Si125": 1.891}, "bond_angles_degrees": [99.6, 108.0, 110.1, 111.0, 111.3, 116.2]}]}, "near_atoms_in_HSE06_angstrom": {"start": {"H252": [0.45, 0.22, 1.32], "C144": [0.05, 0.07, -1.44], "Si157": [1.03, 0.71, 0.05], "Si143": [0.11, -1.83, -1.46], "Si137": [-1.72, 0.72, -1.5], "N148": [2.6, -0.05, -0.16], "N160": [1.05, -2.55, -0.13], "N156": [-2.75, 0.09, -0.23], "O198": [-1.63, -2.01, 1.11], "C158": [1.03, 2.62, 0.07], "Si155": [-2.62, -1.67, -0.11], "Si147": [2.63, -1.8, 0.09], "Si125": [0.95, 0.69, -3.01], "C142": [-1.67, -2.44, -1.52], "C138": [-1.7, 2.61, -1.46], "O228": [-1.57, -0.64, 3.3], "Si129": [3.58, 0.67, -1.47], "C124": [-2.59, 0.09, -3.05], "C128": [0.97, -2.44, -3.03], "Si174": [2.02, 3.46, 1.43], "Si123": [-2.57, -1.81, -3.06], "Si149": [-4.33, 0.82, -0.01], "Si119": [-0.82, 3.23, -3.03], "C112": [0.07, 0.08, -4.56], "Si105": [-1.7, 0.71, -4.58], "Si131": [-3.49, 3.24, -1.48], "Si117": [-4.38, 0.71, -3.01]}, "top, those over 0.1 Å from the start": {"H252": [0.0, 0.0, 0.0], "Si157": [1.23, 0.81, 0.44]}, "end, those over 0.1 Å from the start": {"H252": [0.33, 0.4, -0.64], "C144": [-0.05, 0.0, -1.58], "Si157": [1.45, 0.83, 0.87], "C158": [1.11, 2.66, 0.14], "Si174": [2.06, 3.59, 1.46]}}, "run_times": ["r²SCAN relaxation in our DFT code (251 atoms): 35 s on 16 vCPUs (AMD EPYC).", "r²SCAN single point with a search for lower states in our DFT code, 4 runs (251 atoms): 76 to 507 s each on 16 vCPUs (AMD EPYC, AMD EPYC 9755, Intel Xeon).", "sketches of the reaction's routes from a model of springs: 3 s on 2 vCPUs (Intel Xeon).", "searches for saddles and their ends with a learned potential, and not DFT (251 atoms): 13 s on one shared H100.", "r²SCAN single point in our DFT code, 5 runs (251 atoms): 36 to 53 s each on 16 vCPUs (AMD EPYC, Intel Xeon, Intel Xeon 6975P-C).", "r²SCAN relaxation of a reaction's end in our DFT code, 2 runs (251 atoms): 37 to 43 s each on 16 vCPUs (AMD EPYC).", "search of the reaction's routes with the learned potential PET-MAD (251 atoms): 880 s on 16 vCPUs (Intel Xeon).", "r²SCAN elastic band in our DFT code (251 atoms): 312 s on 16 vCPUs (AMD EPYC).", "HSE06 relaxation in our DFT code (251 atoms): 246 s on 16 vCPUs (AMD EPYC).", "HSE06 single point with a search for lower states in our DFT code (251 atoms): 25 s on one H200.", "HSE06 relaxation of a reaction's end in our DFT code, 2 runs (251 atoms): 110 to 296 s each on 16 vCPUs (AMD EPYC, Intel Xeon).", "HSE06 elastic band in our DFT code (251 atoms): 2,567 s on 16 vCPUs (Intel Xeon 6975P-C).", "HSE06 single point with a search for lower states in our DFT code, 3 runs (251 atoms): 777 to 1,447 s each on 16 vCPUs (AMD EPYC, Intel Xeon).", "HISS single point with a search for lower states in our DFT code, 3 runs (251 atoms): 1,048 to 2,694 s each on 16 vCPUs (AMD EPYC, Intel Xeon).", "HISS single point with a search for lower states in our DFT code (251 atoms): 45 s on one H200.", "RPBE single point with a search for lower states in our DFT code, 4 runs (251 atoms): 72 to 178 s each on 16 vCPUs (AMD EPYC, Intel Xeon, Intel Xeon Platinum 8259CL).", "r²SCAN displacements of hydrogen in our DFT code, 3 runs (251 atoms): 169 to 244 s each on 16 vCPUs (AMD EPYC 9755, Intel Xeon 6975P-C, Intel Xeon Platinum 8488C)."]}